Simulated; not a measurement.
{"formula": "Y3Mg3N", "space_group": "Fd-3m", "property": "plasma frequency and Fermi velocity", "method": {"name": "r²SCAN", "program": "The DFT code and BoltzTraP2 26.3.1", "known_error": "In our tests on 28 metals, its plasma frequencies missed the measured ones by 13% in the median and were mostly too high, most of all in the magnets Fe and FeSn, at 1.7 and 2.6 times the measured."}, "notes": ["BoltzTraP2 interpolated the bands from 220 irreducible k-points. The sums over the Fermi surface are at 300 K, without spin–orbit coupling. The plasma frequency is Drude's, unscreened. All electrons are taken to have one mean free path λ, which isn't calculated. Correlations that make electrons heavier are left out."], "structure": {"origin_choice": 2, "cell": {"a": 13.602}, "sites": [["Y", "48f", 0.4448, 0.125, 0.125], ["Mg", "16c", 0, 0, 0], ["Mg", "32e", 0.2047, 0.2047, 0.2047], ["N", "16d", 0.5, 0.5, 0.5]], "relaxed_in": "r²SCAN", "starting_structure": "a calculated one from the Alexandria database"}, "values": {"plasma_frequency_eV": 1.69, "rms_fermi_velocity_1e5_m_per_s": 2.27, "resistivity_times_mean_free_path_1e-16_ohm_m2": 41.9}, "ground_state": {"method": "r²SCAN", "program": "dft", "energy_above_hull_meV_per_atom": 61, "magnetic_order": "none"}, "notes_on_the_results": {"notes": ["On their own k-mesh, these sums have 0.47 states per eV and atom at the Fermi level."]}, "run_times": {"this_property": ["r²SCAN single point with band energies, 9 runs (28 atoms, 4×4×4 k-mesh): from 8 s (bands at 10 k-points) to 73 s (bands at 320 k-points) on 16 vCPUs, summing to 5.9 min.", "BoltzTraP2, band interpolation and Boltzmann transport, 5 runs (28 atoms, 12 bands): from 4 s (45 irreducible k-points) to 8 s (220 irreducible k-points) on 4 vCPUs (AMD EPYC), summing to 27 s.", "Together these used 96 vCPU-minutes."]}}